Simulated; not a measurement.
{"formula": "Tl2AgRhF6", "space_group": "Fm-3m", "property": "orbital make-up of the electronic states", "method": {"name": "r²SCAN, with Löwdin's projections of the states", "program": "our DFT code", "known_error": "In our tests on 61 crystals, our DFT code and VASP agreed within 0.05 eV on a centre and 1 point on a share nine times in ten, but another choice of orbitals often changes a share by 10 to 60% of itself, and typically moves a centre by 0.1 eV, or by 0.3 for an early metal's d and 0.7 for a metal's p."}, "notes": ["Our DFT code projects the states on free atoms' orbitals, made orthogonal by Löwdin's method, and our own script averages over energy, so counts and shares are approximate.", "A shell's centre is the mean energy of the middle 80% of its filled states, over all its element's atoms, and its marks are the means around their 10% and 90% points. Its count includes its share of the bonds, so a formally empty shell has one too.", "What a shell has below the lowest energy that is counted, as in the 2s bands of N, O and F, is left out, so its count can be short.", "Energies are from the valence-band top, and states are counted down to −12 eV, or −17 for Tl 6s. A shell may have gaps between its marks, so its centre is a mean and needn't be a level. Weight in a distant band can pull a mark far out, and the centre too.", "The shares of the highest filled and the lowest empty state are means over any states that are degenerate with them. Those within 0.3 eV can differ, since a flatter band nearby can outweigh that state.", "The rest of the states lies in shells that aren't named, such as most elements' outer s, or in no orbital, as between the atoms. Most metals' empty p shells aren't projected on, so their neighbours' counts and shares take in part of that weight.", "These states are calculated without spin–orbit coupling, which would split Tl 6p.", "The remaining notes are on the crystal's structure and ground state.", "r²SCAN puts Cu's and Ag's filled d levels too high, so such a compound's gap is typically 1 to 2 eV too narrow, and can close.", "With spin–orbit coupling a gap in r²SCAN is usually too narrow, so it needn't be nearer the real one than the gap without."], "values": {"filled_shells": {"Tl 6s": {"electrons_per_atom": 1.9, "centre_eV": -3.45, "lower_mark_eV": -5.9, "upper_mark_eV": -2.2}, "Tl 6p": {"electrons_per_atom": 0.4, "centre_eV": -4.49, "lower_mark_eV": -5.9, "upper_mark_eV": -1.7}, "Ag 4d": {"electrons_per_atom": 9.9, "centre_eV": -1.37, "lower_mark_eV": -3.5, "upper_mark_eV": -0.7}, "Rh 4d": {"electrons_per_atom": 7.1, "centre_eV": -1.71, "lower_mark_eV": -6.2, "upper_mark_eV": -0.1}, "F 2p": {"electrons_per_atom": 5.6, "centre_eV": -4.4, "lower_mark_eV": -6.1, "upper_mark_eV": -2.3}}, "shares_within_0.3_eV_of_the_valence_band_top_percent": {"Rh 4d": 72, "F 2p": 23, "Ag 4d": 2, "Tl 6p": 1, "the rest": 1}, "shares_within_0.3_eV_of_the_conduction_band_bottom_percent": {"Rh 4d": 48, "Tl 6p": 19, "F 2p": 9, "the rest": 24}, "shares_of_the_highest_filled_state_percent": {"Rh 4d": 64, "F 2p": 28, "Ag 4d": 6, "Tl 6s": 1, "the rest": 1}, "shares_of_the_lowest_empty_state_percent": {"Rh 4d": 46, "Tl 6p": 22, "F 2p": 5, "the rest": 27}}, "structure": {"cell": {"a": 8.672}, "sites": [["Tl", "8c", 0.25, 0.25, 0.25], ["Ag", "4a", 0, 0, 0], ["Rh", "4b", 0.5, 0.5, 0.5], ["F", "24e", 0.2704, 0, 0]], "relaxed_in": "r²SCAN", "starting_structure": "a calculated one from the Alexandria database"}, "ground_state": {"method": "r²SCAN", "program": "our DFT code", "energy_above_hull_meV_per_atom": 0, "magnetic_order": "none"}, "run_times": {"this_property": ["Our DFT code, r²SCAN single point with density of states (10 atoms, 5×5×5 k-mesh, 11×11×11 k-mesh for the density of states): 12 s on 16 vCPUs (Intel Xeon)."]}}